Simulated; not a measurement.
{"material": "P-3m1 PtSe₂(0001) on Pm-3m TmAu(111)", "family": "joints between two conductors", "design": {"substrate": "TmAu", "film": "PtSe2", "fit": 1}, "method": "One abrupt interface between two stoichiometric slabs in vacuum, at 0 K, with the film strained to the substrate. Indices are on the axes of each space group's standard setting. Each crystal was relaxed beforehand in r²SCAN+rVV10 in VASP. The learned potential PET-MAD ranked its faces and endings, and with D3 chose the arrangement, and but for magnetic metals and some other magnets set the film's thinning and inner displacements and each slab's far face, which DFT holds as they are. r²SCAN+rVV10 in our DFT code (PAW, 480 eV, dipole correction) relaxed up to 6 Å on each side of the interface, and the same atoms of each slab alone, for up to three pairs of endings. The values are those of the pair with the highest work of separation less the cost of its two cuts, which is the potential's less what the bare slabs gain in DFT.", "check_against_measurements": {"summary": "The works were compared with published values for 30 pairs. The 6 pairs of solid elements, whose values rest on estimated surface energies, were 0.27 J/m² off (root mean square), but the 24 of a metal on a carbide, nitride or boride, mostly measured as liquid drops and then raised by 28% (the median by which the solid metals' calculated surface energies exceed their liquids' measured surface tensions), were 1.3 J/m² too high on average, and their differences hardly beat predicting none (1.15 against 1.26 J/m²). The work functions of 41 faces, nearly all of elements, were 0.31 eV off, and 0.11 eV too low on average. Works between other compounds, and the distance, are unchecked. About a fifth of the library was added after this comparison: most of its magnets, ordered alloys and semimetals, every crystal of over 24 atoms, and those with Pr, Nd or a noble gas.", "properties": {"work of separation": {"bar": "missed, with an error in a change of 1.18 J/m², against a bar of 0.45 and 1.44 for predicting no change", "least_change_taken_as_resolved": "1.45 J/m²"}, "contact potential": {"bar": "missed, with an error in a change of 0.41 eV, against a bar of 0.30 and 0.82 for predicting no change", "least_change_taken_as_resolved": "0.45 eV"}}}, "known_limit": "Where our DFT code holds a lanthanide's 4f shell in the core, it uses pslibrary's PAW files with an added f projector. That projector was set by agreement with VASP, so a repeat in VASP isn't wholly independent.", "warnings": ["The 4f electrons of Tm are held in the core, as for a trivalent atom, by pslibrary's PAW files with an added f projector that was set by agreement with VASP.", "Nothing tests how far the two crystals would react in time, or whether this interface could be grown. Other faces, endings or oxygen contents can give very different values."], "caution": "Some of these results are doubtful; see the notes after them.", "substrate": {"formula": "TmAu", "space_group": "Pm-3m", "lattice_lengths_A": [3.51, 3.51, 3.51], "face": "(111)", "cells_in_the_ending": 1, "outer_planes_before_relaxing": "Tm, Au at 1.0 Å, Tm at 2.0 Å", "on_the_relaxed_bare_face": "each element's outermost atom lies at a depth of 0.0 Å for Tm and 0.9 Å for Au", "bare_work_function_eV": 2.7}, "film": {"formula": "PtSe2", "space_group": "P-3m1", "lattice_lengths_A": [3.73, 3.73, 5.346], "face": "(0001)", "cells_in_the_ending": 1, "outer_planes_before_relaxing": "Se, Pt at 1.3 Å, Se at 2.6 Å", "on_the_relaxed_bare_face": "each element's outermost atom lies at a depth of 0.0 Å for Se and 1.3 Å for Pt", "note": "The lattice lengths are the unstrained crystal's, and the bare levels the strained film's.", "bare_work_function_eV": 4.96}, "fit": "7 cells of PtSe₂(0001) on 4 of TmAu(111), with [41-50] along [10-1], in 85.3 Å² and 111 atoms; the film is strained by +0.6% and +0.6% in the plane and −0.9% along its normal", "values": {"work_of_separation_J_per_m2": 2.74, "shortest_distance_across_A": 2.68, "contact_potential_eV": 2.26}, "standard_errors": {"contact_potential_eV": 0.15}, "definitions": {"work_of_separation_J_per_m2": "The energy to part the interface into two relaxed slabs, with the film still strained.", "shortest_distance_across_A": "The shortest distance between an atom of the substrate and one of the film.", "contact_potential_eV": "The film's work function less the substrate's, on the bare faces that join.", "standard_errors": "Rough allowances for tied endings, a field in a slab, charge in r²SCAN's bands or a semimetal's gap on the k-mesh. They aren't statistical, and leave out the method's own error."}, "search": ["the learned potential PET-MAD, with D3's dispersion, relaxed 32 placings of 2 pairs of endings, and has a work of separation of 2.44 J/m² for this one", "TmAu ends, before relaxing and in one cell of its face, in Tm, Au at 1.0 Å, Tm at 2.0 Å", "PtSe₂ ends, before relaxing and in one cell of its face, in Se, Pt at 1.3 Å, Se at 2.6 Å", "the potential has no spin, and was given Y in place of Tm"], "other_endings": ["in the same DFT with TmAu ending in Au, Tm at 1.0 Å, Au at 2.0 Å, which ranks 1.59 J/m² behind: contact potential +1.28 eV and work of separation 1.17 J/m², with a bare work function of 3.68 eV for TmAu and Se–Au nearest across (its joined cell's furthest atom, of Tm, moved 0.77 Å)"], "bonding": "shortest distance across 2.68 Å (Se–Tm, the film's atom first); contacts within 1.17 times their covalent radii and 0.7 Å of both atoms' shortest: Se–Tm 29.3 per nm² at 2.68–3.43 Å, Pt–Tm 8.2 per nm² at 2.71–2.94 Å, Se–Au 3.5 per nm² at 2.81–2.88 Å", "structure": {"cell_A": [[9.927, 0.0, 0.0], [-4.963, 8.597, 0.0], [0.0, 0.0, 40.32]], "symbols": "Au Tm Au Tm Au Tm Au Tm Au Tm Au Tm Au Tm Au Tm Au Tm Au Tm Au Tm Au Tm Au Tm Au Tm Au Tm Au Tm Au Tm Au Tm Au Tm Au Tm Au Tm Au Tm Au Tm Au Tm Se Pt Se Se Pt Se Se Pt Se Se Pt Se Se Pt Se Se Pt Se Se Pt Se Se Pt Se Se Pt Se Se Pt Se Se Pt Se Se Pt Se Se Pt Se Se Pt Se Se Pt Se Se Pt Se Se Pt Se Se Pt Se Se Pt Se Se Pt Se Se Pt Se", "substrate_atoms": 48, "positions_from_the_learned_potential_A": [[-0.0, 2.87, 7.02], [2.48, 1.44, 7.64], [9.92, 0.0, 8.94], [-0.0, 2.87, 9.87], [2.48, 1.44, 10.66], [-0.0, 0.0, 11.98], [-0.03, 2.83, 13.1], [2.51, 1.49, 13.95], [-4.95, 8.58, 14.93], [-0.01, 2.8, 16.3], [2.63, 1.43, 16.78], [4.65, 8.24, 19.05], [-2.48, 7.17, 7.02], [0.0, 5.73, 7.64], [7.44, 4.3, 8.94], [-2.48, 7.17, 9.87], [0.0, 5.73, 10.66], [7.44, 4.3, 11.98], [-2.5, 7.19, 13.12], [-0.02, 5.69, 13.93], [-2.47, 4.3, 15.54], [-2.55, 7.18, 16.23], [0.07, 5.81, 16.72], [7.14, 4.43, 18.68], [4.96, 2.87, 7.02], [7.45, 1.44, 7.64], [4.96, 0.0, 8.94], [4.96, 2.87, 9.87], [7.45, 1.44, 10.66], [4.96, 0.0, 11.98], [4.99, 2.88, 12.94], [7.42, 1.48, 14.08], [-0.08, 8.55, 15.19], [4.98, 2.84, 16.14], [7.45, 1.38, 17.08], [0.09, 8.1, 19.05], [2.48, 7.17, 7.02], [4.96, 5.73, 7.64], [2.48, 4.3, 8.94], [2.48, 7.17, 9.87], [4.96, 5.73, 10.66], [2.48, 4.3, 11.98], [2.52, 7.17, 13.04], [4.98, 5.66, 14.02], [2.44, 4.3, 15.38], [2.48, 7.24, 16.08], [4.8, 5.75, 16.92], [2.57, 4.42, 18.79], [5.75, 2.78, 33.3], [7.17, 4.41, 32.01], [7.88, 2.37, 30.73], [5.74, 2.77, 28.04], [7.16, 4.41, 26.75], [7.87, 2.37, 25.46], [5.6, 2.61, 23.03], [7.07, 4.36, 21.76], [7.75, 2.28, 20.4], [2.2, 1.55, 33.3], [3.62, 3.19, 32.01], [4.33, 1.14, 30.73], [2.2, 1.55, 28.04], [3.62, 3.18, 26.75], [4.33, 1.14, 25.46], [2.37, 1.26, 22.0], [3.63, 3.18, 21.11], [4.71, 2.32, 18.9], [0.08, 7.69, 33.3], [6.46, 0.73, 32.01], [2.21, 7.28, 30.73], [0.07, 7.69, 28.04], [6.45, 0.73, 26.75], [2.2, 7.28, 25.46], [0.13, 7.76, 23.06], [6.46, 0.72, 21.82], [2.36, 7.32, 20.49], [8.59, 0.32, 33.3], [0.08, 1.96, 32.01], [-4.18, 8.51, 30.73], [8.58, 0.32, 28.04], [0.07, 1.96, 26.75], [-4.18, 8.51, 25.46], [9.0, 0.47, 23.01], [0.1, 1.66, 21.13], [0.98, 2.07, 18.8], [-3.47, 6.46, 33.3], [-2.05, 8.1, 32.01], [-1.34, 6.05, 30.73], [-3.47, 6.46, 28.04], [-2.06, 8.1, 26.75], [-1.35, 6.05, 25.46], [-3.36, 6.47, 22.93], [-1.53, 7.66, 21.35], [-2.66, 7.3, 19.08], [-0.63, 4.0, 33.3], [0.79, 5.64, 32.01], [1.5, 3.59, 30.73], [-0.64, 4.0, 28.04], [0.78, 5.64, 26.75], [1.49, 3.59, 25.46], [-0.67, 4.13, 22.76], [0.6, 5.82, 21.57], [-0.1, 5.08, 19.24], [2.91, 5.23, 33.3], [4.33, 6.87, 32.01], [5.04, 4.82, 30.73], [2.91, 5.23, 28.04], [4.33, 6.87, 26.75], [5.03, 4.82, 25.46], [2.49, 4.6, 22.7], [4.5, 7.04, 21.79], [5.01, 5.11, 20.42]], "relaxed_positions_A": [[-0.0, 2.87, 7.02], [2.48, 1.44, 7.64], [9.92, 0.0, 8.94], [-0.0, 2.87, 9.87], [2.48, 1.44, 10.66], [0.0, 0.0, 11.98], [-0.02, 2.83, 12.91], [2.49, 1.46, 13.82], [-4.94, 8.54, 14.79], [-0.01, 2.81, 15.94], [2.43, 1.5, 16.6], [5.33, 8.0, 20.11], [-2.48, 7.17, 7.02], [0.0, 5.73, 7.64], [7.44, 4.3, 8.94], [-2.48, 7.17, 9.87], [0.0, 5.73, 10.66], [7.44, 4.3, 11.98], [-2.49, 7.18, 12.95], [-0.0, 5.67, 13.82], [-2.46, 4.36, 15.4], [-2.47, 7.23, 15.93], [0.08, 5.69, 16.55], [7.68, 4.51, 18.58], [4.96, 2.87, 7.02], [7.45, 1.44, 7.64], [4.96, 0.0, 8.94], [4.96, 2.87, 9.87], [7.45, 1.44, 10.66], [4.96, 0.0, 11.98], [4.97, 2.86, 12.96], [7.43, 1.47, 13.88], [0.08, 8.46, 14.87], [4.96, 2.73, 16.02], [7.43, 1.53, 16.72], [0.25, 8.2, 19.39], [2.48, 7.17, 7.02], [4.96, 5.73, 7.64], [2.48, 4.3, 8.94], [2.48, 7.17, 9.87], [4.96, 5.73, 10.66], [2.48, 4.3, 11.98], [2.47, 7.13, 12.95], [5.0, 5.66, 13.9], [2.53, 4.39, 15.19], [2.58, 7.24, 15.98], [5.02, 5.47, 16.69], [2.49, 4.39, 18.35], [5.68, 2.9, 33.29], [7.09, 4.54, 32.0], [7.8, 2.49, 30.72], [5.67, 2.9, 28.03], [7.09, 4.53, 26.74], [7.8, 2.49, 25.45], [5.41, 2.87, 22.91], [6.97, 4.43, 21.36], [7.31, 2.17, 20.27], [2.13, 1.67, 33.29], [3.55, 3.31, 32.0], [4.26, 1.26, 30.72], [2.12, 1.67, 28.03], [3.54, 3.31, 26.74], [4.25, 1.26, 25.45], [2.09, 1.77, 21.83], [3.49, 3.49, 20.7], [4.25, 2.11, 18.65], [0.0, 7.81, 33.29], [6.39, 0.85, 32.0], [2.13, 7.4, 30.72], [-0.0, 7.81, 28.03], [6.38, 0.85, 26.74], [2.12, 7.4, 25.45], [0.1, 7.81, 23.48], [6.13, 0.63, 21.92], [2.93, 7.64, 18.61], [8.51, 0.44, 33.29], [0.0, 2.08, 32.0], [-4.25, 8.63, 30.72], [8.51, 0.44, 28.03], [-0.0, 2.08, 26.74], [-4.26, 8.63, 25.45], [8.6, 0.35, 22.71], [-0.29, 1.88, 21.04], [0.43, 2.2, 18.56], [-3.54, 6.58, 33.29], [-2.12, 8.22, 32.0], [-1.41, 6.17, 30.72], [-3.55, 6.58, 28.03], [-2.13, 8.22, 26.74], [-1.42, 6.17, 25.45], [-3.15, 6.65, 22.5], [-1.5, 8.33, 21.72], [-2.4, 7.39, 18.61], [-0.71, 4.13, 33.29], [0.71, 5.76, 32.0], [1.42, 3.72, 30.72], [-0.71, 4.12, 28.03], [0.71, 5.76, 26.74], [1.42, 3.72, 25.45], [-0.78, 4.21, 22.4], [0.45, 6.36, 21.68], [0.22, 5.43, 19.36], [2.84, 5.35, 33.29], [4.26, 6.99, 32.0], [4.97, 4.94, 30.72], [2.83, 5.35, 28.03], [4.25, 6.99, 26.74], [4.96, 4.94, 25.45], [2.52, 5.1, 22.32], [4.37, 6.63, 22.32], [5.09, 5.15, 19.68]], "largest_force_eV_per_A": 0.044}, "notes_on_the_results": {"warnings": ["PtSe₂ has few states at its Fermi level, which its faces, strain or doping can therefore move, and it's calculated without spin–orbit coupling. On this k-mesh its slab shows a gap of 0.30 eV, within which that level is unsure, and the standard errors allow half of it.", "The joined cell has rearranged, moving an atom of Tm in TmAu by 2.2 Å and an atom of Se in PtSe₂ by 2.7 Å, and another search could end elsewhere.", "The crystals have begun to react or mix, and the values include that. These atoms have lost at least half of their shortest bonds to their own crystal, and are bonded to the other: 2 Tm of TmAu (from Au to Se), 5 Se of PtSe₂ (from Pt to Tm) and 1 Pt of PtSe₂ (from Se to Tm).", "The calculated cell of PtSe₂ differs in shape from its measured one by over 5%, so the fit and the strains may not be the real crystal's.", "In the joined cell, through much of the slab of PtSe₂, some distances between neighbours have changed by about 0.6 Å beyond any strain, so it may no longer have the structure that is named."]}, "run_times": ["structure search with the learned potential PET-MAD and D3 (111 atoms): 355 s on 16 vCPUs (AMD EPYC).", "r²SCAN+rVV10 relaxation of a slab in our DFT code, 5 runs (48 to 111 atoms): 75 to 903 s each on 16 vCPUs (Intel Xeon).", "r²SCAN+rVV10 single point of a slab in our DFT code, 2 runs (111 atoms): 561 to 1,263 s each on 60 vCPUs (AMD EPYC, Intel Xeon).", "r²SCAN+rVV10 single point of a slab in our DFT code, 3 runs (48 to 63 atoms): 307 to 577 s each on 16 vCPUs (Intel Xeon)."]}